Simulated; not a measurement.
{"formula": "Mn3Co4Al", "space_group": "I4/mmm", "property": "optical response and colour of a metal", "method": {"name": "r²SCAN", "program": "dft", "known_error": "In our tests on 21 metals, its reflectance near 633 nm missed the measured one by 4 percentage points in the median, but by 19 to 28 in copper, TiN and AuAl₂, and in an earlier test by 38 in VN."}, "notes": ["The spectrum is that of independent particles, without local fields or spin–orbit coupling. The free electrons' damping isn't calculated, but taken as 0.1 eV. The transitions between bands are smeared by 0.1 eV, and their lifetimes, which would smooth peaks and dips, are left out.", "A reflectance is a flat surface's at normal incidence, and the colour is that of its mirror reflection in daylight. They and ε are means over polarisations. The film is free-standing and has that mean ε, and the sunlight is AM1.5G. The sphere is far smaller than the wavelength, and a value for a range is a mean over photon energy. The dip is the lowest clear local minimum from 390 to 750 nm, and its place is only rough.", "These are the figures of the magnetic order that is given, and can change much with that order. The plasma energy and colour can be far off if the moments are false.", "The lowest plasmon is taken as the first energy at which ε₁ rises through zero with an ε₂ under 2, or under 5 if that zero is sharp. The strongest peak of energy loss can lie far higher. Over 8 eV ε₁ often grazes zero, so the plasmon can be many eV wide, and another zero could have counted. Its energy hasn't been tested against measurement.", "The remaining notes are on the crystal's structure and ground state.", "r²SCAN puts the magnetic metals Cr, Fe and Co too low in energy beside many of their compounds, so one that has been made can seem unstable, most of all where that element is among its competing phases.", "r²SCAN can give a metal moments that are too large, or that the real one lacks, and can choose the wrong order.", "r²SCAN's large moments on Mn made several metals' volumes over 5% too large in our tests."], "values": {"unscreened_plasma_energy_of_free_electrons_eV": 2.46, "least_unscreened_plasma_energy_over_polarisations_eV": 2.24, "polarisation_of_plasmon_and_onset": "across c", "lowest_plasmon_eV": 16.55, "interband_onset_eV": null, "reflectance_percent": {"450 nm": 54, "550 nm": 52, "633 nm": 43, "650 nm": 41}, "permittivity_at_633_nm": {"ε1": 16, "ε2": 12}, "dip_in_reflectance": {"wavelength_nm": 720, "reflectance_percent": 34}, "interband_ε2": {"0.5 eV": 105, "0.75 eV": 56, "1 eV": 29, "1.25 eV": 18, "1.5 eV": 12, "2 eV": 14, "3 eV": 27, "5 eV": 6.9}, "colour_CIELAB": {"L*": 77, "a*": -5, "b*": -4, "C*": 6}, "sunlight_absorbed_by_an_opaque_piece_percent": 45, "daylight_through_a_10_nm_film_percent": 19, "width_of_hyperbolic_range_eV": 0.0, "absorption_of_a_small_sphere_in_water_um2_per_um3": {"400 to 700 nm": 8.0, "700 to 1350 nm": 7.9}, "mean_interband_ε2_from_800_to_2500_nm": 38}, "structure": {"cell": {"a": 4, "c": 11.385}, "sites": [["Mn", "2a", 0, 0, 0], ["Mn", "4e", 0, 0, 0.2507], ["Co", "8g", 0, 0.5, 0.1279], ["Al", "2b", 0, 0, 0.5]], "relaxed_in": "r²SCAN", "starting_structure": "a calculated one from the Alexandria database"}, "ground_state": {"method": "r²SCAN", "program": "dft", "energy_above_hull_meV_per_atom": 45, "magnetic_order": "ferromagnetic"}, "notes_on_the_results": {"notes": ["The DFT code chose how many empty bands to sum for the spectrum, and its ε₁ includes the higher ones' part at each photon energy. The spectrum's run starts from the saved density of an earlier SCF, which was checked to have the ground state's energy and moments. That SCF may have taken several tries, with other starts or solvers. Those count in the run's time, but not in its input, iterations or warnings.", "The free electrons' plasma energy is 2.46 eV (2.6 across c and 2.2 along c). The plasmon is given for light polarised across c, where the crystal conducts best. That polarisation's ε₁ first rises through zero at 1.52 eV, but with an ε₂ of 13 that is too damped to count as a plasmon. The lowest zero that is sharp, or has little loss, is the plasmon at 16.55 eV.", "Up to 8 eV, the mean ε₂ of the transitions between bands has a local peak of 28 at 3.0 eV. For light polarised across c, the ε₂ of the transitions between bands is already over 1 at 0.3 eV, the lowest energy that is looked at, so no onset is given. A clear window, in which it stays under 1 just above the plasmon, is looked for only where the plasmon lies under 5 eV.", "Between 0.5 and 5 eV, a small sphere of it in water absorbs with its most prominent peak at 1.54 eV, where its cross-section for each volume is 13 μm² per μm³ and ε is 0.82 + 9.4i for the polarisation that absorbs most. By 5 eV that cross-section has risen further, to 78. The sphere's plasmon needs ε₁ near −3.5 and a small ε₂.", "From 7.19 eV to 7.60 eV, ε₁ is negative for one polarisation and positive for another, and that is the widest of several such stretches. But to count as hyperbolic it has to be larger in size than ε₂ in both, and no such range is 0.05 eV wide. Within that stretch it comes nearest at 7.38 eV, where ε is 0.18 + 4.5i across c and −0.22 + 4.9i along c."]}, "run_times": {"this_property": ["r²SCAN single point with independent-particle optics (8 atoms, 864 k-points, k·p interpolation between the k-points, spin-polarised): 27 min on 16 vCPUs (Intel Xeon)."]}}